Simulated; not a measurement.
{"formula": "Co(OH)F", "space_group": "R3m", "property": "relaxed structure and formation energy", "method": {"name": "r²SCAN+U+rVV10 (U = 2.3 eV on Co)", "program": "dft", "known_error": "On oxides and halides with a U in our tests, it missed measured formation enthalpies by 0.03 eV per atom and volumes by 2% on average. Its competing phases and elements may have used any of our builds. Put on one zero, their energies agreed within 0.13 meV per atom in nine of ten, but about one magnetic run in fifty ended in another state."}, "notes": ["A learned potential took the relaxation's first steps, and DFT finished it. No distortion of lower symmetry was looked for, except any that an order of spins or orbitals brings, so the crystal may be unstable against one.", "The hull is built from a list of measured and predicted phases of these elements, in the same method. Most of those were relaxed by a learned potential and then loosely by DFT, which in a few left the potential's cell as it was.", "The energies of the metals with a U, and of O₂, F₂ and Cl₂, each have a shift that is fitted to measured formation enthalpies.", "In our tests on fluorides of Cr and Co, the method favoured the metal's higher valence by about 0.2 eV per metal atom, which bears on the energy above the hull.", "The formation energy leaves out zero-point energy, which matters with so much hydrogen.", "The formation energy is relative to Co's fitted energy, O₂'s fitted energy, H₂ molecules and F₂'s fitted energy.", "Its gap is called direct or indirect in the zone of the magnetic cell, which is twice as large as the crystal's primitive cell and folds its bands.", "In our tests on oxides, the gap in r²SCAN with a U missed measured ones by 0.5 eV on average, and was about as often too wide as too narrow.", "r²SCAN+U+rVV10 can choose the wrong magnetic order, or give one to a crystal that really has none."], "caution": "Some of these results are doubtful; see the notes after them.", "structure": {"cell": {"a": 3.162, "c": 14.069}, "sites": [["Co", "3a", 0, 0, 0], ["O", "3a", 0, 0, 0.396], ["H", "3a", 0, 0, 0.4654], ["F", "3a", 0, 0, 0.5861]], "relaxed_in": "r²SCAN+U+rVV10 (U = 2.3 eV on Co)", "before_relaxation": {"source": "a calculated one from the Alexandria database", "space_group": "R3m", "cell": {"a": 3.2, "c": 14.185}, "sites": [["Co", "3a", 0, 0, 0], ["O", "3a", 0, 0, 0.3949], ["H", "3a", 0, 0, 0.4647], ["F", "3a", 0, 0, 0.5846]]}}, "values": {"formation_energy_eV_per_atom": -1.62, "energy_above_hull_meV_per_atom": 12, "band_gap_eV": 3.4, "gap_is_direct": true, "least_direct_gap_eV": 3.4, "density_g_per_cm3": 3.88, "volume_Å3_per_atom": 10.15, "magnetic_order": "antiferromagnetic", "kind_of_order_is_decided_in_this_method": false, "net_moment_μB_per_formula_unit": 0.0, "dimensions_of_bonding": 2, "is_polar": true, "nearest_neighbours_Å": {"O–H": 0.98, "H–F": 1.7, "Co–O": 2.03}, "neighbours": {"Co": "3 O at 2.03 Å and 3 F at 2.15 Å [CoO₃F₃ octahedron, angles 81 to 103°]", "O": "1 H at 0.98 Å and 3 Co at 2.03 Å", "H": "1 O at 0.98 Å, facing 1 F at 1.70 Å (O–H···F 180°)", "F": "1 H at 1.70 Å (bonded to another atom) and 3 Co at 2.15 Å"}, "shortest_distances_of_other_pairs_Å": {"Co–Co": 3.16}, "lowest_mixture_of_other_formulas": [{"formula": "Co3(OH)2F4", "space_group": "P2_1/c", "share_of_atoms": 0.688, "formation_energy_eV_per_atom": -1.825, "structure_is_by_analogy": true}, {"formula": "Co(OH)2", "space_group": "C2/m", "share_of_atoms": 0.312, "formation_energy_eV_per_atom": -1.151}], "energy_above_that_mixture_meV_per_atom": -5}, "notes_on_the_results": {"notes": ["Through its 3 O and 3 F, Co shares edges with 6 Co.", "The strongest bonds, judged by their lengths, form layers, and the shortest contact between those is H–F at 1.70 Å. Between atoms other than H it is O–F at 2.68 Å.", "The crystal lies 12 meV per atom above another structure of this formula, one from our own calculations in space group Pmn2_1. That structure has a formation energy of −1.632 eV per atom and 9.0 Å³ per atom, and is listed with 8 atoms in its primitive cell. On its own mesh of k-points, that structure's gap is 3.4 eV in r²SCAN+U+rVV10 (a full calculation may find another magnetic order, and a gap that differs by about 1 eV).", "The relaxed crystal is itself among the listed phases, one built by analogy with a form of NiOHF.", "The magnetic order is undecided, since the lowest states are too close to rank with confidence.", "The gap depends on the order: in r²SCAN+U+rVV10 and on the same k-points, another state, with a net moment of 3.0 μB per formula unit, has a gap that is 0.07 eV narrower.", "Occupations of the d shells' natural orbitals, out of 1 for each spin, with U = 2.3 eV on Co: Co, majority 1.00 × 5 and minority 1.00 × 2, 0.11 × 2, 0.02.", "The electrons with a U may settle in several states, and this is the lowest that a search found in this cell."]}, "run_times": {"relaxation_and_ground_state": ["The learned potential PET-OMat, first guess at the structure, which DFT may not use (4 atoms): 7 s on 4 vCPUs (Intel Xeon).", "r²SCAN+U+rVV10 single point, 17 runs: from 3 s (4 atoms, 196 k-points, light settings) to 17 s (16 atoms, 64 k-points, spin-polarised, light settings) on 4 vCPUs, summing to 2.0 min.", "r²SCAN+U+rVV10 search for the lowest filling of the orbitals, 2 runs (spin-polarised, light settings): 11 s (4 atoms, 64 k-points) and 12 s (8 atoms, 49 k-points) on 4 vCPUs (Intel Xeon).", "r²SCAN+U+rVV10 relaxation (4 atoms, 196 k-points, spin-polarised, 7 steps): 23 s on 4 vCPUs (Intel Xeon).", "r²SCAN+U+rVV10 relaxation, 3 runs (spin-polarised): from 8 s (4 atoms, 1,350 k-points, 2 steps) to 10 s (8 atoms, 675 k-points, 5 steps) on 16 vCPUs (Intel Xeon), summing to 28 s.", "r²SCAN+U+rVV10 single point with band energies (8 atoms, 675 k-points, bands at 89 k-points, spin-polarised): 8 s on 16 vCPUs (Intel Xeon).", "r²SCAN+U+rVV10 single point with band energies, 2 runs (8 atoms, 675 k-points, spin-polarised): 12 s (bands at 15 k-points) and 15 s (bands at 14 k-points) on 4 vCPUs (Intel Xeon).", "Together these used 23 vCPU-minutes."]}}